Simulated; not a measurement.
{"formula": "Sc3Fe2Ga6", "space_group": "Pnma", "property": "magnetocrystalline anisotropy and orbital moments", "method": {"name": "r²SCAN with spin–orbit coupling, in the projected form, by second variation, summed by tetrahedra, without the spins' canting", "program": "dft", "known_error": "On 20 ferromagnetic metals in our tests, given their measured structures and orders, it had the measured easy direction for 16 and the anisotropy constant within a factor of two for 10, but another order can reverse its sign. r²SCAN has no unique form for spins that can tilt. On 60 random magnets with small cells, in the DFT code but with smearing, older PAW data and coarser k-meshes, the spin–orbit part in its multicollinear form, which we trust less, differed from the projected form's by a median of 21%, and had the other sign for 6."}, "notes": ["The anisotropy is for 0 K, and includes the dipolar energy. We haven't tested the orbital moments against measurements.", "The remaining notes are on the crystal's structure and ground state.", "r²SCAN puts the magnetic metals Cr, Fe and Co too low in energy beside many of their compounds, so one that has been made can seem unstable, most of all where that element is among its competing phases.", "r²SCAN can give a metal moments that are too large, or that the real one lacks, and can choose the wrong order."], "caution": "The crystal's structure or ground state is in some doubt; see the notes after the results.", "structure": {"cell": {"a": 8.031, "b": 8.429, "c": 10.507}, "sites": [["Sc", "4c", 0.0466, 0.25, 0.0675], ["Sc", "8d", 0.0693, 0.5533, 0.6415], ["Fe", "4c", 0.1441, 0.25, 0.7587], ["Fe", "4c", 0.1847, 0.25, 0.5235], ["Ga", "4c", 0.2217, 0.25, 0.2892], ["Ga", "4c", 0.3973, 0.25, 0.9161], ["Ga", "8d", 0.1086, 0.5892, 0.1529], ["Ga", "8d", 0.2048, 0.0049, 0.9146]], "relaxed_in": "r²SCAN", "starting_structure": "a measured one from the Crystallography Open Database"}, "values": {"anisotropy_constant_MJ_per_m3": 0.11, "anisotropy_energy_meV_per_magnetic_atom": 0.059, "easy_axis": "a", "hard_axis": "[0 1 0.43]", "direction_is_clear_of_the_k_point_error": true, "orbital_moments_μB": {"spins along a": {"Sc2": -0.008, "Fe1": 0.059, "Fe2": 0.053}, "spins along [0 2 −3]": {"Sc2": -0.005, "Fe1": 0.067, "Fe2": 0.054}}}, "ground_state": {"method": "r²SCAN", "program": "dft", "energy_above_hull_meV_per_atom": 31, "magnetic_order": "antiferromagnetic"}, "notes_on_the_results": {"notes": ["In the calculated order, spins are parallel out to 2.49 Å, and opposed in all of the Fe1–Fe1 pairs at 4.02 Å and in all of the Fe1–Fe2 pairs at 4.34 Å. An element's sites are numbered as they come in the structure. The real crystal's pattern can be another.", "Spin–orbit coupling is added to the collinear state by second variation. In r²SCAN the spin moments within atomic spheres are Sc2 ±0.13, Fe1 ±2.53, Fe2 ±2.39 μB.", "The easiest direction is a. Spins along [0 2 −3] cost 0.059 meV per magnetic atom more, and along [0 1 0.43], the hardest, 0.076. The barrier between the first two is K = 0.106 MJ/m³, to within about 0.012 from the k-points and how they are summed. The order has less symmetry than the crystal, and these directions are for one of its domains.", "In meV per magnetic atom, the energy along [0 2 −3] less that along a is made of +0.073 from spin–orbit coupling in second variation with smearing, +0.013 from removing the smearing and −0.027 from the dipolar fields between the atoms (without a sample's shape). Half the change in each element's spin–orbit energy is Sc +0.002, Fe +0.064, Ga +0.006. That splits what two elements cause together equally between them, and would add up to the first part if second order were exact.", "Orbital moments are means over a site's atoms, projected on orthogonalised (Löwdin) atomic orbitals, in second variation, and positive where parallel to the atom's spin.", "The dipolar part is summed over the spin density of the run without spin–orbit coupling. It leaves out each atom's field on itself, taking an atom to be all the points that lie nearest to it. With touching spheres as the atoms, it would be −0.026 meV per magnetic atom, in place of −0.027.", "In its projected form, r²SCAN sees the spin density only along the direction that is being tested, so a tilt of the spins away from that direction has no exchange field. Symmetry lets the spins cant when they lie along some of these directions. The projected form leaves out the energy of that canting, which can exceed the whole anisotropy, and reverse its sign.", "The finest k-mesh has 360 points. The directions' energies are summed on it by tetrahedra, which have no smearing but converge more slowly with the k-mesh. The density, the spin and orbital moments and the elements' shares have a Gaussian smearing of 0.1 eV. The PAW data and the cutoff, of 561 eV, are the defaults of the DFT code.", "The remaining notes are on the crystal's structure and ground state.", "In its magnetic order, a distortion shifts atoms by up to 0.02 Å, which is averaged out in the structure that is given."]}, "run_times": {"this_property": ["r²SCAN single point (88 atoms, 45 k-points, spin-polarised): 34 s on 60 vCPUs (Intel Xeon).", "NumPy and SciPy, dipolar sum over the spin density: 21 s on 60 vCPUs (Intel Xeon).", "r²SCAN single point with force-theorem magnetic anisotropy, continued from the converged state (88 atoms, 45 k-points, 360-point k-mesh for the non-self-consistent bands, spin-polarised): 20 min on 60 vCPUs (Intel Xeon).", "Together these used 21 vCPU-hours."]}}